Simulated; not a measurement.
{"what": "The passage of one N₂ molecule from the gas through graphene with a divacancy whose 4 rim atoms are replaced by O.", "series": ["Gases through graphene with a divacancy whose 4 rim atoms are replaced by O (the gas changes)", "N₂ through openings in graphene (the opening changes)"], "method": "Plane-wave PAW DFT in VASP 6.6.1, with Gaussian smearing of 0.05 eV, and a correction of the energy for the cell's dipole. Structures, and every value that names no other method, are from r²SCAN+rVV10 on a shifted 2×2 k-mesh, at its own lattice constant. Structures, paths and vibrations are on quicker settings (450 eV, coarser grids and softer datasets), and the values under energies are single points at 500 eV. At each minimum and top the next lower total moment was tried too. So was the next higher, if the free guest and the empty sheet have that much, if moments were opposed, or if the gap for turning a spin was under 1.2 eV. Where a low-lying state had two or more unpaired electrons on separate atoms, one start with those opposed was tried as well. The values of HSE06+D3(BJ), rev-vdW-DF2, RPBE+D3(0) are single points at those structures, from r²SCAN+rVV10's lowest spin state and any of another total within 0.4 eV, and not their own minima or saddles. D3 is added by the library dftd3, with no three-body term. Each value under energies includes the change that r²SCAN+rVV10 gave on a shifted 4×4 k-mesh. The periodic cell is neutral, with one guest, and the sheet free-standing, with no substrate or field. Spin is collinear, with no spin–orbit coupling. Energies are static, with no zero-point or thermal terms, except where they say so.", "search": "The learned potential PET-MAD-S 1.6 proposed the structures. It relaxed the gas from 36 random places and turns within the sheet, each at a fixed height and within 2.1 Å of the defect's middle, and from ten above it. From 2 of the lowest of those in which the gas and the sheet stayed whole, it pulled the gas out to both sides, which gave 2 whole ways through. r²SCAN+rVV10 followed the lowest 2 unlike ones from end to end, by our own optimiser: each image was relaxed across the path, with a spring to its proposed place, and the saddles of any highest humps were then converged with no spring. A saddle's order was tested only in the gas's own vibrations. Minima were relaxed in r²SCAN+rVV10 with every atom free and the cell fixed. No way was tried on which the gas comes out in pieces or changes atoms with the sheet, and reactions weren't searched for, so a lower route or minimum may exist.", "lab_check": "This kind missed four of its five marks against measurements, in r²SCAN+rVV10, one of them only for want of two rates. The barriers out of bilayer silica's cage for Ar, Kr and Xe are 1% under, 11% over and 22% over those that we infer from release temperatures on Ru (Zhong et al., Adv. Funct. Mater. 29, 1806583), so their rise from Ar to Xe is 57% too steep. Ten wells on graphene are 19% deeper in all than values scaled from graphite's, and neon's twice as deep. Three wells' heights are within 4%. Of twelve measured limits on rates through perfect sheets, ten are met, and for two we have no rate. We found no measured barrier for a known vacancy, boundary or hole, so those are unchecked.", "known_errors": "The search can miss a lower path or minimum. Eight random cases were searched again, harder and from another seed: seven gave the same within 2 meV, and one a top 16% higher. In cells 1.8 times as large, three cases on graphene and h-BN had tops and wells within 7%. The other functionals are at the main one's lattice constant, so part of their spread is strain. In graphene and h-BN, RPBE gains about 0.8 eV for each Å by which the sheet's bonds lengthen in all, which can be most of a low barrier, and rev-vdW-DF2 a third of that. On the chalcogenides that turns the relaxations' noise into up to 0.01 eV, or all of helium's well. ", "definitions": "Energies count from the free, relaxed gas and the empty sheet, unless they say otherwise. The path runs from above the sheet to below it. A height is that of the gas's centre of mass over the sheet's middle plane, as that lies about the opening. A well is a minimum in which the gas is whole, and none of its atoms lies within 1.2 times their covalent radii's sum of one of the sheet's. A minimum that fails that test counts as bonded, but for a noble gas's. The energy that is simply called the well's is that of the lowest before the path's first hump, or where the faces are alike, of any deeper one after its last, whose mirror image would come first. One within the opening is any between the first and last humps, and can lie outside the sheet. The contacts are the shortest, and the tightest for the atoms' covalent radii, and needn't be whole shells. An element's widening is the mean move, away from the gas and within the sheet's plane, of its atom that is nearest to the gas and any up to 0.3 Å further. A tilt is the angle of the molecule's axis from the upward normal.", "empty_sheet": {"cell": "C66O4", "lattice_constant_A": 2.456, "faces_are_alike": true, "widest_straight_channel_radius_to_the_nuclei_A": 1.9, "buckling_A": 0.0, "cell_moment_muB": 0, "about": "It was relaxed from the lowest form that an earlier search, in our DFT code, had found from starts near the plain cut. One whose atoms have hopped to other sites could be lower.", "largest_move_as_the_opening_relaxed_A": 0.1}, "free_gas": {"bonds_A": ["N–N 1.098"], "moment_muB": 0}, "energies": {"top_over_the_free_gas_eV": {"r²SCAN+rVV10": 4.64, "HSE06+D3(BJ)": 4.83, "rev-vdW-DF2": 4.49, "RPBE+D3(0)": 4.71}, "well_over_the_free_gas_eV": {"r²SCAN+rVV10": -0.148, "HSE06+D3(BJ)": -0.131, "rev-vdW-DF2": -0.14, "RPBE+D3(0)": -0.123}, "top_over_the_well_eV": {"r²SCAN+rVV10": 4.79, "HSE06+D3(BJ)": 4.96, "rev-vdW-DF2": 4.63, "RPBE+D3(0)": 4.83}}, "agreement": {"top_over_the_free_gas": "The 4 functionals span 0.34 eV (7% of r²SCAN+rVV10's value), and agree on the sign.", "well_over_the_free_gas": "The 4 functionals span 0.025 eV (17% of r²SCAN+rVV10's value), and agree on the sign."}, "the_gas's_vibrations_per_cm": {"about": "Harmonic, with the sheet held still, and negative where imaginary. Those under about 100 are within the noise.", "free": [2467], "at_the_top": [275, 348, 395, 416, 2447], "along_the_path": -168}, "what_zero_point_energy_would_add_to_the_top_eV": 0.088, "rates": {"about": "Passages a second through one opening, from the gas at 1 bar, by harmonic transition-state theory with no tunnelling: the prefactor times exp(−top/kT). The prefactor has the ideal gas's free energy, and its vibrations and zero-point energy, free and at the top, with the sheet held still and soft or imaginary modes taken as at least 50 cm⁻¹. It counts one saddle, however many alike there are, and assumes that the opening is empty, so it's rough, by a factor of ten or more. A method whose rate would exceed that at which the gas arrives at the channel is left out.", "at_25_C": {"the_gas's_entropy_J_per_mol_K": 192, "log10_of_arrivals_per_s": 8.5, "log10_of_the_prefactor_per_s": 3.2, "log10_of_the_rate_per_s": {"r²SCAN+rVV10": -75.3, "HSE06+D3(BJ)": -78.5, "rev-vdW-DF2": -72.7, "RPBE+D3(0)": -76.4}, "spread_in_decades": 5.7}, "at_400_C": {"the_gas's_entropy_J_per_mol_K": 216, "log10_of_arrivals_per_s": 8.3, "log10_of_the_prefactor_per_s": 3.9, "log10_of_the_rate_per_s": {"r²SCAN+rVV10": -30.9, "HSE06+D3(BJ)": -32.3, "rev-vdW-DF2": -29.7, "RPBE+D3(0)": -31.4}, "spread_in_decades": 2.5}}, "well_before_the_top": {"height_A": 2.72, "from_the_axis_A": 0.04, "tilt_degrees": 90, "own_bonds_A": ["N–N 1.099"], "closest_contacts_A": ["N to O 3.06", "N to O 3.07", "N to C 3.39", "N to O 3.30", "N to C 3.43", "N to O 3.33"], "bader_charge_e": 0.0, "largest_move_of_a_sheet_atom_A": 0.03, "cell_moment_muB": 0}, "top_of_the_path": {"height_A": 0.0, "from_the_axis_A": 0.0, "tilt_degrees": 26, "own_bonds_A": ["N–N 1.097"], "closest_contacts_A": ["N to O 2.30", "N to O 2.30", "N to O 2.30", "N to O 2.30", "N to O 2.37", "N to O 2.38"], "bader_charge_e": -0.02, "widening_A": {"O": 0.2}, "largest_move_of_a_sheet_atom_A": 0.9, "cell_moment_muB": 0, "energy_of_deforming_the_sheet_alone_eV": 2.3}, "path": {"about": "In r²SCAN+rVV10 on the quicker settings and the coarser mesh, with the smearing's entropy. Here energies count from the first image, in which the gas is already near the sheet, at about -0.10 eV from the free gas. The images include the saddles that were climbed. The others are only roughly relaxed, on springs, and can lie a few per cent over those. Of two humps that mirror each other only one was climbed.", "images_height_A": [3.33, 2.78, 2.35, 1.95, 1.53, 1.0, 0.49, 0.0, -0.49, -0.99, -1.52, -1.95, -2.36, -2.78, -3.33], "images_eV": [0.0, -0.04, 0.05, 0.55, 1.68, 3.15, 4.25, 4.7, 4.25, 3.16, 1.7, 0.52, 0.04, -0.04, 0.0], "images_tilt_degrees": [89, 88, 72, 45, 15, 26, 28, 26, 28, 25, 14, 51, 71, 90, 83], "saddles": [{"height_A": 0.0, "eV": 4.7}], "other_paths_tops_eV": [5.33]}, "structures": {"about": "Cartesian positions in Å, from r²SCAN+rVV10, of the guest and then of 24 of the sheet's atoms about its way.", "cell": [[14.737, 0.0, 0.0], [-7.368, 12.762, 0.0], [0.0, 0.0, 14.0]], "empty": ["C -1.78 2.49 0.00", "O -0.58 1.81 0.00", "C -1.82 3.89 0.00", "C 1.82 -3.89 0.00", "O 0.58 -1.81 0.00", "C 1.78 -2.49 0.00", "O 1.86 0.40 0.00", "C 3.05 -0.30 0.00", "C 0.63 2.49 0.00", "C 1.84 1.79 0.00", "C 0.63 3.90 0.00", "C 2.99 -1.72 0.00", "C 4.28 0.37 0.00", "C 3.07 2.50 0.00", "C -4.28 -0.37 0.00", "C -4.30 -1.79 0.00", "C -3.07 -2.50 0.00", "C -3.05 0.30 0.00", "O -1.86 -0.40 0.00", "C -2.99 1.72 0.00", "C -0.63 -3.90 0.00", "C 0.60 -4.62 0.00", "C -1.84 -1.79 0.00", "C -0.63 -2.49 0.00"], "well_before_the_top": ["N -0.50 -0.28 2.71", "N 0.49 0.21 2.71", "C -1.78 2.49 0.00", "O -0.58 1.81 -0.01", "C -1.82 3.89 0.00", "C 1.82 -3.89 0.00", "O 0.58 -1.81 -0.01", "C 1.78 -2.49 -0.01", "O 1.86 0.40 -0.03", "C 3.05 -0.30 -0.01", "C 0.63 2.49 0.00", "C 1.84 1.79 -0.01", "C 0.63 3.90 0.00", "C 2.99 -1.72 -0.01", "C 4.28 0.37 0.00", "C 3.07 2.50 0.00", "C -4.28 -0.37 -0.01", "C -4.30 -1.79 0.00", "C -3.07 -2.50 0.00", "C -3.05 0.30 -0.01", "O -1.86 -0.40 -0.03", "C -2.99 1.72 -0.01", "C -0.63 -3.90 0.00", "C 0.60 -4.62 0.00", "C -1.84 -1.79 -0.01", "C -0.63 -2.49 -0.01"], "top_of_the_path": ["N -0.12 -0.21 0.49", "N 0.12 0.21 -0.49", "C -1.80 2.52 0.31", "O -0.64 2.00 0.87", "C -1.83 3.91 0.22", "C 1.83 -3.91 -0.22", "O 0.64 -2.00 -0.87", "C 1.80 -2.52 -0.31", "O 2.05 0.45 0.87", "C 3.08 -0.30 0.31", "C 0.64 2.53 0.60", "C 1.87 1.81 0.60", "C 0.64 3.93 0.39", "C 2.96 -1.71 0.00", "C 4.30 0.37 0.22", "C 3.08 2.52 0.39", "C -4.30 -0.37 -0.22", "C -4.31 -1.80 -0.31", "C -3.08 -2.52 -0.39", "C -3.08 0.30 -0.31", "O -2.05 -0.45 -0.87", "C -2.96 1.71 0.00", "C -0.64 -3.93 -0.39", "C 0.60 -4.63 -0.31", "C -1.87 -1.81 -0.61", "C -0.64 -2.53 -0.61"]}, "run_times": ["r²SCAN+rVV10 relaxations of the perfect sheet's unit in VASP, at eight lattice constants (2 atoms): 292 s on 8 vCPUs (AMD EPYC).", "r²SCAN+rVV10 relaxation in VASP, with any trials of other spin states, 5 runs (70 to 72 atoms): 1,028 to 2,168 s each on 16 vCPUs (AMD EPYC).", "r²SCAN+rVV10 relaxation in VASP, with any trials of other spin states (2 atoms): 235 s on 8 vCPUs (AMD EPYC).", "a search for resting places and paths, by the learned potential PET-MAD-S 1.6 (72 atoms): 651 s on 8 vCPUs (AMD EPYC).", "r²SCAN+rVV10 relaxation of one image across its path, in VASP, 30 runs (72 atoms): 328 to 2,384 s each on 16 vCPUs (AMD EPYC, Intel Xeon).", "r²SCAN+rVV10 search for a saddle in VASP, with the guest's vibrations and any trials of other spin states there, 2 runs (72 atoms): 2,872 to 3,965 s each on 16 vCPUs (AMD EPYC, Intel Xeon).", "single points in VASP, with any trials of other spin states, by r²SCAN+rVV10, rev-vdW-DF2, RPBE+D3(0), 3 runs (70 to 72 atoms): 3,358 to 6,038 s each on 16 vCPUs (AMD EPYC, Intel Xeon).", "single points in VASP, with any trials of other spin states, by r²SCAN+rVV10, HSE06+D3(BJ), 3 runs (70 to 72 atoms): 2,196 to 3,707 s each on 32 vCPUs (AMD EPYC, Intel Xeon).", "single points in VASP, with any trials of other spin states, by r²SCAN+rVV10 (70 atoms): 2,587 s on 16 vCPUs (Intel Xeon).", "the guest's vibrations by finite differences, in r²SCAN+rVV10, in VASP (2 atoms): 489 s on 8 vCPUs (AMD EPYC).", "single points in VASP, with any trials of other spin states, by r²SCAN+rVV10, rev-vdW-DF2, RPBE+D3(0) (2 atoms): 185 s on 8 vCPUs (Intel Xeon).", "single points in VASP, with any trials of other spin states, by r²SCAN+rVV10, HSE06+D3(BJ) (2 atoms): 123 s on 8 vCPUs (Intel Xeon).", "single points in VASP, with any trials of other spin states, by r²SCAN+rVV10 (2 atoms): 56 s on 8 vCPUs (AMD EPYC)."]}